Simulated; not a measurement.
{"formula": "C14H7Cl2FN2O3", "space_group": "P-1", "property": "effective masses", "method": {"name": "r²SCAN+rVV10 without spin–orbit coupling or phonons, as the bare bands' conductivity masses, averaged over each edge's carriers at 300 K", "program": "The DFT code and BoltzTraP2 26.3.1"}, "notes": ["A carrier's mass is the harmonic mean over directions.", "The distance to the next band is the least at one k-point, among the states within 0.1 eV of the edge.", "Values are capped at 50 mₑ. A heavier mass is only rough, and the interpolation's noise can make it far too light.", "Coordinates of k are in the reciprocal axes of the conventional cell.", "The remaining notes are on the crystal's structure and ground state.", "In a crystal of molecules, the gap in r²SCAN+rVV10 was typically 35 to 45% narrower than by G₀W₀ in our tests."], "caution": "Some of these results are doubtful; see the notes after them.", "values": {"electron_mass_mₑ": 5.5, "electron_masses_by_direction_mₑ": {"at 4° from b": 2.0, "at 11° from the normal to the bc plane": 41, "at 5° from the normal to the ab plane": "over 50"}, "electron_density_of_states_mass_mₑ": 7.5, "effective_density_of_conduction_states_at_300_K_per_cm3": 5.2e+20, "conduction_bottom_at": "zone-boundary point k = (0.5, 0.5, 0.5)", "distance_to_the_next_conduction_band_eV": 0.14, "hole_mass_mₑ": 8.4, "hole_masses_by_direction_mₑ": {"at 13° from b": 4.4, "at 14° from the normal to the ab plane": 8.6, "at 2° from the normal to the bc plane": "over 50"}, "hole_density_of_states_mass_mₑ": 7.7, "effective_density_of_valence_states_at_300_K_per_cm3": 5.4e+20, "valence_top_at": "zone-boundary point k = (0, 0.5, 0.5)", "distance_to_the_next_valence_band_eV": 0.01}, "structure": {"cell": {"a": 8.467, "b": 9.208, "c": 9.7, "alpha": 65.64, "beta": 76.98, "gamma": 70.14}, "sites": [["C", "2i", -0.0015, 0.4234, 0.3786], ["C", "2i", 0.0528, 0.7151, 0.5162], ["C", "2i", 0.0736, 0.1429, 0.5733], ["C", "2i", 0.1006, 0.4447, 0.7268], ["C", "2i", 0.2192, 0.7147, 0.518], ["C", "2i", 0.2586, 0.4533, 0.7343], ["C", "2i", 0.2491, 0.0361, 0.1395], ["C", "2i", 0.2342, 0.9528, 0.9517], ["C", "2i", 0.2774, 0.8746, 0.2483], ["C", "2i", 0.2607, 0.7891, 0.0517], ["C", "2i", 0.3145, 0.5892, 0.6341], ["C", "2i", 0.2841, 0.7492, 0.2012], ["C", "2i", 0.437, 0.8548, 0.4373], ["C", "2i", 0.4615, 0.7705, 0.604], ["H", "2i", 0.0546, 0.3408, 0.8064], ["H", "2i", 0.1967, 0.1649, 0.5632], ["H", "2i", 0.2161, 0.9872, 0.8343], ["H", "2i", 0.3379, 0.3548, 0.8196], ["H", "2i", 0.3087, 0.6221, 0.2802], ["H", "2i", 0.3588, 0.8282, 0.6725], ["H", "2i", 0.4182, 0.2278, 0.3766], ["O", "2i", 0.0526, 0.0067, 0.6517], ["O", "2i", 0.4661, 0.6, 0.6479], ["O", "2i", 0.4693, 0.071, 0.6592], ["N", "2i", 0.2299, 0.0725, -0.0032], ["N", "2i", 0.2988, 0.831, 0.4034], ["Cl", "2i", 0.2315, 0.2031, 0.1861], ["Cl", "2i", 0.2657, 0.6364, -0.0103], ["F", "2i", 0.1575, 0.4256, 0.3777]], "relaxed_in": "r²SCAN+rVV10", "starting_structure": "a measured one from the Crystallography Open Database"}, "ground_state": {"method": "r²SCAN+rVV10", "program": "dft", "energy_above_hull_meV_per_atom": 345, "magnetic_order": "none"}, "notes_on_the_results": {"notes": ["Electrons, whose edge lies at the zone-boundary point k = (0.5, 0.5, 0.5): 1.98 mₑ at 4° from b, 40.9 at 11° from the normal to the bc plane and 62 at 5° from the normal to the ab plane, with a harmonic mean of 5.51. Their density-of-states mass, with all bands and valleys, is 7.51 mₑ. At the edge's own wavevector, the next band lies 0.31 eV higher. Among the states within 0.1 eV of the edge, that vertical distance falls to about 0.14 eV.", "The valence band comes within 0.02 eV of its top at the zone-boundary point k = (0.5, 0.5, 0.5) too.", "Holes, whose edge lies at the zone-boundary point k = (0, 0.5, 0.5): 4.39 mₑ at 13° from b, 8.58 at 14° from the normal to the ab plane and 74 at 2° from the normal to the bc plane, with a harmonic mean of 8.38. Their band comes within 0.02 eV of that edge at the zone-boundary point k = (0.5, 0.5, 0.5), where the gap counts as direct. Their density-of-states mass, with all bands and valleys, is 7.75 mₑ. At the edge's own wavevector, the next band lies 0.20 eV lower. Among the states within 0.1 eV of the edge, that vertical distance falls to about 0.01 eV.", "HSE06 puts a band edge in another valley, so the masses may differ from these.", "The remaining notes are on the crystal's structure and ground state.", "The crystal's relaxation moved far from the starting structure.", "Its volume ends 6% smaller than in the measured structure from which it began. The calculation leaves out thermal and zero-point expansion."], "on_the_method": {"known_error": "We have no test on crystals of molecules or on bands as narrow as its electrons' and holes', whose masses depend strongly on the functional, and whose real carriers often hop as small polarons."}}, "run_times": {"this_property": ["r²SCAN+rVV10 single point with band energies, 6 runs (58 atoms, 18 k-points): from 15 s (bands at 1 k-point) to 1.8 min (bands at 320 k-points) on 16 vCPUs, summing to 5.2 min.", "BoltzTraP2, band interpolation and Boltzmann transport (58 atoms, 5 bands, 466 irreducible k-points): 3 s on 4 vCPUs (AMD EPYC).", "Together these used 84 vCPU-minutes."]}}